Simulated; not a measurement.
{"formula": "Nb2Fe3Zn", "space_group": "P6_3/mmc", "property": "magnetic moments under pressure", "method": {"name": "r²SCAN, from cells of slightly less and more volume with the shape and atoms relaxed, at 0 K", "program": "dft", "known_error": "In our tests of r²SCAN on three strongly magnetic metals, the net moment's fall with pressure was within 12% of the measured one in two of them, but three times too small in YFe₂, and in 29 crystals whose d ln m/d ln V was 1 or more, another meta-GGA found no magnetic order in half, and typically differed by a factor of two in the rest."}, "notes": ["The remaining notes are on the crystal's structure and ground state.", "r²SCAN puts the magnetic metals Cr, Fe and Co too low in energy beside many of their compounds, so one that has been made can seem unstable, most of all where that element is among its competing phases.", "r²SCAN can give a metal moments that are too large, or that the real one lacks, and can choose the wrong order."], "structure": {"cell": {"a": 4.857, "c": 8.087}, "sites": [["Nb", "4f", "1/3", "2/3", 0.0619], ["Fe", "6h", 0.8293, 0.6586, 0.25], ["Zn", "2a", 0, 0, 0]], "relaxed_in": "r²SCAN", "starting_structure": "a calculated one from the Alexandria database"}, "values": {"log_moment_slope_with_log_volume": 1.56, "hydrostatic_bulk_modulus_GPa": 166}, "ground_state": {"method": "r²SCAN", "program": "dft", "energy_above_hull_meV_per_atom": 22, "magnetic_order": "antiferromagnetic"}, "notes_on_the_results": {"notes": ["With 2% less and more volume (steps of 0.02 in ln V), and the shape and atoms relaxed, in the same magnetic order, the pressure changes by +3.47 and −3.16 GPa, which is a bulk modulus of 166 GPa. Each 1% of volume changes a by 0.34% and c by 0.32%.", "The integral of the spin density's size, which is 1.46 μB per atom, changes by −3.18% when squeezed and by +3.08% when stretched, so d ln m/d ln V is 1.56."]}, "run_times": {"this_property": ["r²SCAN relaxation in a fixed cell, 5 runs (12 atoms, 600 k-points, spin-polarised): from 24 s (2 steps) to 65 s (4 steps) on 16 vCPUs, summing to 3.1 min."]}}